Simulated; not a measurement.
{"formula": "NiZrF6", "space_group": "R-3", "property": "refractive index and optical absorption", "method": {"name": "r²SCAN+U by independent particles, moved to HSE06's gap, without excitons, local fields, phonons or spin–orbit coupling", "program": "dft", "known_error": "We have no test on magnets, and in our tests on 54 other crystals with direct gaps over 1.2 eV, it missed the refractive index measured below the gap by 3% on average."}, "notes": ["In a magnet one shift for all transitions is crude, and those within an ion's own shell, which colour many such crystals, are missing.", "The onsets share the error of HSE06's gap. In our tests on 44 magnetic insulators of 3d metals, HSE06 missed the measured gap, mostly an edge of absorption, by 0.7 eV on average, and was usually too wide.", "The remaining notes are on the crystal's structure and ground state.", "In our tests on five chlorides and bromides, the gap in r²SCAN with a U was up to 1.5 eV too narrow. We have tested no fluoride, whose gap may be several eV too narrow.", "r²SCAN+U can choose the wrong magnetic order, or give one to a crystal that really has none."], "caution": "Some of these results are doubtful; see the notes after them.", "values": {"refractive_index_at_long_wavelengths": 1.5, "electronic_permittivity": 2.26, "refractive_index_at_589_nm": 1.52, "refractive_index_at_589_nm_by_polarisation": {"across c": 1.51, "along c": 1.52}, "birefringence_at_long_wavelengths": 0.004, "birefringence_at_589_nm": 0.004, "abbe_number": 64, "onset_of_direct_absorption_at_1_per_μm_eV": 6.6, "onset_above_band_gap_eV": 0.11, "onset_of_direct_absorption_at_10_per_μm_eV": 7.04, "direct_absorption_at_589_nm_per_μm": 0, "efficiency_of_an_ideal_solar_cell_0.5_μm_thick_by_direct_absorption_percent": 0.0}, "structure": {"cell": {"a": 5.345, "c": 13.961}, "sites": [["Ni", "3a", 0, 0, 0], ["Zr", "3b", 0, 0, 0.5], ["F", "18f", 0.0022, 0.4003, 0.7499]], "relaxed_in": "r²SCAN+U (U = 2.4 eV on Ni)", "starting_structure": "a guess, made by putting other elements into another crystal's structure, and relaxing or resizing it with learned potentials"}, "ground_state": {"method": "r²SCAN+U", "program": "dft", "energy_above_hull_meV_per_atom": 19, "magnetic_order": "antiferromagnetic"}, "notes_on_the_results": {"notes": ["Every transition is moved up by 1.05 eV, which makes the least direct gap 6.50 eV, as in HSE06. That is also its band gap, to within 0.02 eV.", "The transition across r²SCAN+U's least direct gap is forbidden or nearly so: its Kane energy 2|p|²/m is under 0.01 eV. The first transition at that point whose mean Kane energy is 1 eV or more lies 2.76 eV higher.", "Some polarisation reaches 1 per μm at 6.55 eV, but from 6.71 to 6.93 eV none does, and only at 6.96 eV do they all. By axis, it is first reached at 6.63 eV across c and 6.55 eV along c. In between, the strongest absorption falls back to 0.02 per μm, at 6.86 eV.", "Up to 13 eV, the mean ε₂, smoothed, has 5 peaks, of which the lowest in energy and the most prominent are 0.92 at 7.4 eV, 0.97 at 8.3 eV, 4.0 at 9.3 eV and 2.0 at 11.7 eV.", "A weaker band lies below the main absorption, and the onset at 1 per μm may be either's."]}, "run_times": {"this_property": ["HSE06 single point with band energies (16 atoms, 24 k-points, bands at 4 k-points, spin-polarised): 34 s on 16 vCPUs (AMD EPYC).", "r²SCAN+U single point with independent-particle optics, 2 runs (16 atoms, 200 k-points, spin-polarised): 52 s (1 k-point for the optics, 51 empty bands) and 18 min (70 empty bands) on 16 vCPUs (AMD EPYC).", "Together these used 5.3 vCPU-hours."]}}